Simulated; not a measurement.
{"formula": "Li6I5Br", "space_group": "C2/m", "property": "refractive index and optical absorption", "method": {"name": "r²SCAN with spin–orbit coupling, by independent particles, with the shift that would give HSE06's gap without the coupling, and without excitons, local fields or phonons", "program": "dft", "known_error": "In our tests it missed 15 measured gaps of compounds of Tl, Pb or Bi by 0.4 eV on average, mostly too low, and eight refractive indices were 4% too high."}, "notes": ["Each transition is smeared by 0.1 eV, which limits how well an onset is placed.", "The onsets rest on HSE06's gap, which is too narrow in such halides, and leave out excitons, which lower a real edge and so take back part of that error. In our tests on five, that gap lay from 1.5 eV under the measured edge of absorption to 0.3 above it.", "The remaining notes are on the crystal's structure and ground state.", "The gap of a halide in r²SCAN+rVV10 is typically 25 to 35% too narrow, by our tests.", "With spin–orbit coupling a gap in r²SCAN+rVV10 is usually too narrow, so it needn't be nearer the real one than the gap without."], "structure": {"cell": {"a": 7.213, "b": 12.496, "c": 7.205, "beta": 109.45}, "sites": [["Li", "4i", 0.2641, 0, 0.7433], ["Li", "8j", 0.2389, 0.3418, 0.7426], ["I", "2a", 0, 0, 0], ["I", "4g", 0, 0.334, 0], ["I", "4h", 0, 0.1671, 0.5], ["Br", "2d", 0, 0.5, 0.5]], "relaxed_in": "r²SCAN+rVV10", "starting_structure": "a calculated one from the Alexandria database"}, "values": {"refractive_index_at_long_wavelengths": 1.99, "electronic_permittivity": 3.97, "refractive_index_at_589_nm": 2.05, "birefringence_at_long_wavelengths": 0.001, "birefringence_at_589_nm": 0.001, "abbe_number": 26, "onset_of_direct_absorption_at_1_per_μm_eV": 5.21, "onset_above_band_gap_eV": 0.39, "onset_of_direct_absorption_at_10_per_μm_eV": 5.61, "direct_absorption_at_589_nm_per_μm": 0, "efficiency_of_an_ideal_solar_cell_0.5_μm_thick_by_direct_absorption_percent": 0.0}, "ground_state": {"method": "r²SCAN+rVV10", "program": "dft", "energy_above_hull_meV_per_atom": 9, "magnetic_order": "none"}, "notes_on_the_results": {"notes": ["Every transition is moved up by 0.22 eV, which without the coupling would make the least direct gap 5.17 eV, as in HSE06. The coupling narrows r²SCAN's least direct gap by 0.34 eV, to 4.61 eV, which the shift makes 4.84 eV. It narrows r²SCAN's band gap by 0.31 eV, and the same change turns the 5.14 eV in HSE06 into 4.83 eV.", "Direct absorption that is under 1 per μm, but can still matter in a thick piece, begins at the least direct gap of 4.84 eV.", "Some polarisation reaches 1 per μm at 5.03 eV, and at 5.27 eV all of them do, a spread of 0.24 eV. The first polarisation lies perpendicular to the ab plane and the last at 4° from a, 88° apart.", "Up to 12 eV, the mean ε₂, smoothed by 0.1 eV, has a peak of 12 at 6.9 eV.", "Without the coupling, by the same functional and shift, absorption would reach 1 per μm at 5.40 eV, which is 0.26 eV above its band gap of 5.14 eV; the spread between polarisations would be 0.26 eV; the index at 589 nm would be 2.04; the Abbe number would be 26.3; a film's efficiency would be 0.0%."]}, "run_times": {"this_property": ["r²SCAN single point, 2 runs (12 atoms): 12 s (36 k-points) and 28 s (5×5×5 k-mesh) on 4 vCPUs (Intel Xeon).", "r²SCAN single point with band energies (12 atoms, 36 k-points, bands at 79 k-points): 18 s on 16 vCPUs (Intel Xeon).", "r²SCAN single point with band energies (12 atoms, 36 k-points, bands at 18 k-points): 14 s on 4 vCPUs (Intel Xeon).", "HSE06 single point with band energies (12 atoms, 3×3×3 k-mesh, bands at 6 k-points): 36 s on 16 vCPUs (Intel Xeon).", "r²SCAN+SOC single point with band energies (12 atoms, 36 k-points, with a search for the band edges over many further k-points): 7 s on 16 vCPUs (AMD EPYC).", "r²SCAN+SOC single point with independent-particle optics (12 atoms, 36 k-points, 972-point k-mesh for the optics, 222 bands): 6.8 min on 16 vCPUs (Intel Xeon).", "r²SCAN single point with independent-particle optics (12 atoms, 36 k-points, 972-point k-mesh for the optics, 111 bands): 25 s on 16 vCPUs (AMD EPYC).", "r²SCAN single point with independent-particle optics (12 atoms, 4×4×4 k-mesh, 111 bands, k·p interpolation between the k-points): 3.0 min on 4 vCPUs (Intel Xeon).", "Together these used 2.5 vCPU-hours."]}}